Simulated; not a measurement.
{"material": "Pm-3m NdCd(100) on Fm-3m TiC(100)", "family": "joints between two conductors", "design": {"substrate": "TiC", "film": "NdCd", "fit": 1}, "method": "One abrupt interface between two stoichiometric slabs in vacuum, at 0 K, with the film strained to the substrate. Indices are on the axes of each space group's standard setting. Each crystal was relaxed beforehand in r²SCAN+rVV10 in VASP. The learned potential PET-MAD ranked its faces and endings, and with D3 chose the arrangement, and but for magnetic metals and some other magnets set the film's thinning and inner displacements and each slab's far face, which DFT holds as they are. r²SCAN+rVV10 in our DFT code (PAW, 480 eV, dipole correction) relaxed up to 6 Å on each side of the interface, and the same atoms of each slab alone, for up to three pairs of endings. The values are those of the pair with the highest work of separation less the cost of its two cuts, which is the potential's less what the bare slabs gain in DFT.", "check_against_measurements": {"summary": "The works were compared with published values for 30 pairs. The 6 pairs of solid elements, whose values rest on estimated surface energies, were 0.27 J/m² off (root mean square), but the 24 of a metal on a carbide, nitride or boride, mostly measured as liquid drops and then raised by 28% (the median by which the solid metals' calculated surface energies exceed their liquids' measured surface tensions), were 1.3 J/m² too high on average, and their differences hardly beat predicting none (1.15 against 1.26 J/m²). The work functions of 41 faces, nearly all of elements, were 0.31 eV off, and 0.11 eV too low on average. Works between other compounds, and the distance, are unchecked. About a fifth of the library was added after this comparison: most of its magnets, ordered alloys and semimetals, every crystal of over 24 atoms, and those with Pr, Nd or a noble gas.", "properties": {"work of separation": {"bar": "missed, with an error in a change of 1.18 J/m², against a bar of 0.45 and 1.44 for predicting no change", "least_change_taken_as_resolved": "1.45 J/m²"}, "contact potential": {"bar": "missed, with an error in a change of 0.41 eV, against a bar of 0.30 and 0.82 for predicting no change", "least_change_taken_as_resolved": "0.45 eV"}}}, "warnings": ["The 4f electrons of Nd are held in the core, as for a trivalent atom, by pslibrary's PAW files with an added f projector that was set by agreement with VASP.", "Nothing tests how far the two crystals would react in time, or whether this interface could be grown. Other faces, endings or oxygen contents can give very different values."], "substrate": {"formula": "TiC", "space_group": "Fm-3m", "lattice_lengths_A": [4.326, 4.326, 4.326], "face": "(100)", "cells_in_the_ending": 1, "outer_planes_before_relaxing": "TiC, TiC at 2.2 Å", "on_the_relaxed_bare_face": "each element's outermost atom lies at a depth of 0.0 Å for C and 0.1 Å for Ti", "bare_work_function_eV": 4.63}, "film": {"formula": "NdCd", "space_group": "Pm-3m", "lattice_lengths_A": [3.823, 3.823, 3.823], "face": "(100)", "cells_in_the_ending": 1, "outer_planes_before_relaxing": "Nd, Cd at 1.9 Å", "on_the_relaxed_bare_face": "each element's outermost atom lies at a depth of 0.0 Å for Nd and 1.7 Å for Cd", "note": "The lattice lengths are the unstrained crystal's, and the bare levels the strained film's.", "bare_work_function_eV": 2.88}, "fit": "5 cells of NdCd(100) on 8 of TiC(100), with [02-1] along [001], in 74.9 Å² and 136 atoms; the film is strained by +1.2% and +1.2% in the plane and −2.5% along its normal", "values": {"work_of_separation_J_per_m2": 2.18, "shortest_distance_across_A": 2.51, "contact_potential_eV": -1.75}, "standard_errors": {}, "definitions": {"work_of_separation_J_per_m2": "The energy to part the interface into two relaxed slabs, with the film still strained.", "shortest_distance_across_A": "The shortest distance between an atom of the substrate and one of the film.", "contact_potential_eV": "The film's work function less the substrate's, on the bare faces that join."}, "search": ["the learned potential PET-MAD, with D3's dispersion, relaxed 32 placings of 2 pairs of endings, and has a work of separation of 2.50 J/m² for this one", "TiC ends, before relaxing and in one cell of its face, in TiC, TiC at 2.2 Å", "NdCd ends, before relaxing and in one cell of its face, in Nd, Cd at 1.9 Å", "the potential has no spin, and was given La in place of Nd"], "other_endings": ["in the same DFT with NdCd ending in Cd, Nd at 1.9 Å, which ranks 0.53 J/m² behind: contact potential −0.55 eV and work of separation 1.70 J/m², with a bare work function of 4.08 eV for NdCd and Cd–C nearest across (its joined cell's furthest atom, of Cd, moved 2.14 Å; less sure, for a rearranged joined cell)"], "bonding": "shortest distance across 2.51 Å (Nd–C, the film's atom first); contacts within 1.17 times their covalent radii and 0.7 Å of both atoms' shortest: Nd–C 10.7 per nm² at 2.51–3.14 Å, Nd–Ti 6.7 per nm² at 2.65–3.14 Å", "structure": {"cell_A": [[6.118, 6.118, 0.0], [-6.118, 6.118, 0.0], [0.0, 0.0, 40.32]], "symbols": "Ti C Ti C Ti C Ti C Ti C Ti C Ti C Ti C Ti C Ti C Ti C Ti C Ti C Ti C Ti C Ti C Ti C Ti C Ti C Ti C Ti C Ti C Ti C Ti C Ti C Ti C Ti C Ti C Ti C Ti C Ti C Ti C Ti C Ti C Ti C Ti C Ti C Ti C Ti C Ti C Ti C Ti C Ti C Ti C Ti C Ti C Ti C Ti C Cd Nd Cd Nd Cd Nd Cd Nd Cd Nd Cd Nd Cd Nd Cd Nd Cd Nd Cd Nd Cd Nd Cd Nd Cd Nd Cd Nd Cd Nd Cd Nd Cd Nd Cd Nd Cd Nd Cd Nd", "substrate_atoms": 96, "positions_from_the_learned_potential_A": [[-1.53, 4.59, 6.77], [3.06, 9.18, 6.67], [-3.06, 3.06, 8.86], [-1.53, 4.59, 8.84], [-1.53, 4.59, 11.0], [3.06, 9.18, 11.0], [-3.06, 3.06, 13.16], [-1.53, 4.58, 13.17], [-1.53, 4.57, 15.31], [3.06, 9.17, 15.38], [-3.06, 3.06, 17.45], [-1.51, 4.58, 17.6], [-1.53, 7.65, 6.77], [-3.06, 6.12, 6.67], [-3.06, 6.12, 8.86], [-1.53, 7.65, 8.84], [-1.53, 7.65, 11.0], [-3.06, 6.12, 11.0], [-3.05, 6.11, 13.15], [-1.52, 7.64, 13.17], [-1.51, 7.65, 15.26], [-3.05, 6.12, 15.35], [-3.01, 6.16, 17.38], [-1.51, 7.68, 17.61], [1.53, 1.53, 6.77], [6.12, 6.12, 6.67], [-0.0, 0.0, 8.86], [1.53, 1.53, 8.84], [1.53, 1.53, 11.0], [-0.0, 12.23, 11.0], [0.0, 0.0, 13.15], [-4.59, 7.64, 13.17], [-4.59, 7.63, 15.26], [-0.0, 12.23, 15.33], [6.12, 6.12, 17.34], [-4.56, 7.63, 17.61], [1.53, 4.59, 6.77], [-0.0, 3.06, 6.67], [-0.0, 3.06, 8.86], [1.53, 4.59, 8.84], [1.53, 4.59, 11.0], [-0.0, 3.06, 11.0], [-0.01, 3.06, 13.15], [1.52, 4.59, 13.17], [1.51, 4.59, 15.26], [0.0, 3.04, 15.35], [0.04, 3.01, 17.38], [1.51, 4.55, 17.61], [1.53, 7.65, 6.77], [-0.0, 6.12, 6.67], [-0.0, 6.12, 8.86], [1.53, 7.65, 8.84], [1.53, 7.65, 11.0], [-0.0, 6.12, 11.0], [0.0, 6.12, 13.15], [1.53, 7.65, 13.17], [1.53, 7.66, 15.31], [0.0, 6.11, 15.33], [0.0, 6.12, 17.34], [1.51, 7.66, 17.6], [1.53, 10.71, 6.77], [-0.0, 9.18, 6.67], [-0.0, 9.18, 8.86], [1.53, 10.71, 8.84], [-4.59, 4.59, 11.0], [-0.0, 9.18, 11.0], [0.01, 9.18, 13.15], [-4.58, 4.59, 13.18], [-4.57, 4.59, 15.31], [-0.0, 9.19, 15.35], [-0.04, 9.22, 17.38], [-4.58, 4.6, 17.6], [4.59, 4.59, 6.77], [3.06, 3.06, 6.67], [3.06, 3.06, 8.86], [4.59, 4.59, 8.84], [4.59, 4.59, 11.0], [-3.06, 9.18, 11.0], [3.06, 3.06, 13.12], [4.59, 4.59, 13.17], [4.59, 4.61, 15.26], [-3.06, 9.17, 15.25], [-3.06, 9.18, 17.19], [4.55, 4.61, 17.61], [4.59, 7.65, 6.77], [3.06, 6.12, 6.67], [3.06, 6.12, 8.86], [4.59, 7.65, 8.84], [-1.53, 1.53, 11.0], [3.06, 6.12, 11.0], [3.06, 6.13, 13.15], [4.58, 7.65, 13.18], [4.58, 7.65, 15.31], [3.05, 6.11, 15.34], [3.01, 6.08, 17.38], [4.58, 7.63, 17.6], [0.6, 1.85, 33.65], [-0.63, 4.3, 31.79], [0.6, 1.86, 29.79], [-0.63, 4.31, 27.81], [0.59, 1.86, 25.95], [-0.65, 4.36, 23.93], [0.76, 2.01, 21.97], [-0.79, 4.5, 20.06], [-1.85, 6.75, 33.65], [3.04, 3.08, 31.79], [-1.85, 6.76, 29.79], [3.04, 3.09, 27.81], [-1.85, 6.76, 25.95], [3.04, 3.08, 24.07], [-2.0, 6.91, 21.98], [3.05, 3.07, 19.79], [-0.63, 10.42, 33.65], [4.27, 6.75, 31.79], [-0.63, 10.43, 29.79], [4.26, 6.76, 27.81], [-0.63, 10.43, 25.95], [4.32, 6.77, 23.93], [-0.78, 10.27, 21.98], [4.47, 6.92, 20.06], [-3.07, 3.08, 33.65], [-4.3, 5.52, 31.79], [-3.07, 3.09, 29.79], [-4.3, 5.53, 27.81], [-3.08, 3.09, 25.95], [-4.36, 5.51, 23.93], [-3.08, 3.08, 21.99], [-4.5, 5.36, 20.05], [1.82, 5.52, 33.65], [0.59, 7.97, 31.79], [1.82, 5.53, 29.79], [0.59, 7.98, 27.81], [1.82, 5.53, 25.95], [0.62, 7.92, 23.93], [1.97, 5.37, 21.97], [0.77, 7.77, 20.05]], "relaxed_positions_A": [[-1.53, 4.59, 6.77], [3.06, 9.18, 6.67], [-3.06, 3.06, 8.86], [-1.53, 4.59, 8.84], [-1.53, 4.59, 11.0], [3.06, 9.18, 11.0], [-3.06, 3.06, 13.16], [-1.53, 4.58, 13.18], [-1.53, 4.58, 15.3], [3.06, 9.18, 15.39], [-3.06, 3.06, 17.48], [-1.51, 4.6, 17.63], [-1.53, 7.65, 6.77], [-3.06, 6.12, 6.67], [-3.06, 6.12, 8.86], [-1.53, 7.65, 8.84], [-1.53, 7.65, 11.0], [-3.06, 6.12, 11.0], [-3.06, 6.11, 13.15], [-1.52, 7.65, 13.17], [-1.52, 7.65, 15.25], [-3.04, 6.12, 15.35], [-3.01, 6.16, 17.39], [-1.51, 7.7, 17.6], [1.53, 1.53, 6.77], [6.12, 6.12, 6.67], [-0.0, 0.0, 8.86], [1.53, 1.53, 8.84], [1.53, 1.53, 11.0], [-0.0, 12.23, 11.0], [-0.0, 0.0, 13.14], [-4.59, 7.64, 13.17], [-4.59, 7.64, 15.25], [-0.0, 12.24, 15.34], [6.12, 6.12, 17.36], [-4.54, 7.63, 17.6], [1.53, 4.59, 6.77], [-0.0, 3.06, 6.67], [-0.0, 3.06, 8.86], [1.53, 4.59, 8.84], [1.53, 4.59, 11.0], [-0.0, 3.06, 11.0], [-0.01, 3.06, 13.15], [1.52, 4.59, 13.17], [1.52, 4.59, 15.25], [0.0, 3.04, 15.35], [0.04, 3.01, 17.39], [1.51, 4.54, 17.6], [1.53, 7.65, 6.77], [-0.0, 6.12, 6.67], [-0.0, 6.12, 8.86], [1.53, 7.65, 8.84], [1.53, 7.65, 11.0], [-0.0, 6.12, 11.0], [-0.0, 6.12, 13.14], [1.53, 7.65, 13.18], [1.53, 7.66, 15.3], [-0.0, 6.12, 15.34], [0.0, 6.12, 17.36], [1.51, 7.64, 17.63], [1.53, 10.71, 6.77], [-0.0, 9.18, 6.67], [-0.0, 9.18, 8.86], [1.53, 10.71, 8.84], [-4.59, 4.59, 11.0], [-0.0, 9.18, 11.0], [0.01, 9.18, 13.15], [-4.58, 4.59, 13.18], [-4.58, 4.59, 15.3], [-0.0, 9.19, 15.35], [-0.04, 9.22, 17.39], [-4.6, 4.61, 17.63], [4.59, 4.59, 6.77], [3.06, 3.06, 6.67], [3.06, 3.06, 8.86], [4.59, 4.59, 8.84], [4.59, 4.59, 11.0], [-3.06, 9.18, 11.0], [3.06, 3.06, 13.12], [4.59, 4.6, 13.17], [4.59, 4.6, 15.25], [-3.06, 9.18, 15.26], [-3.06, 9.18, 17.21], [4.54, 4.6, 17.6], [4.59, 7.65, 6.77], [3.06, 6.12, 6.67], [3.06, 6.12, 8.86], [4.59, 7.65, 8.84], [-1.53, 1.53, 11.0], [3.06, 6.12, 11.0], [3.06, 6.13, 13.15], [4.58, 7.65, 13.18], [4.58, 7.65, 15.3], [3.04, 6.12, 15.35], [3.01, 6.08, 17.39], [4.59, 7.63, 17.63], [0.6, 1.84, 33.3], [-0.62, 4.29, 31.43], [0.6, 1.85, 29.44], [-0.62, 4.3, 27.45], [0.6, 1.85, 25.59], [-0.63, 4.35, 23.72], [0.71, 1.98, 21.89], [-0.82, 4.47, 20.04], [-1.84, 6.74, 33.3], [3.05, 3.07, 31.43], [-1.84, 6.75, 29.44], [3.05, 3.08, 27.45], [-1.85, 6.75, 25.59], [3.05, 3.08, 23.82], [-1.97, 6.86, 21.89], [3.04, 3.08, 19.86], [-0.62, 10.41, 33.3], [4.27, 6.74, 31.43], [-0.62, 10.42, 29.44], [4.27, 6.75, 27.45], [-0.62, 10.42, 25.59], [4.32, 6.75, 23.72], [-0.74, 10.29, 21.89], [4.45, 6.94, 20.04], [-3.07, 3.07, 33.3], [-4.29, 5.52, 31.43], [-3.07, 3.08, 29.44], [-4.29, 5.52, 27.45], [-3.07, 3.08, 25.59], [-4.34, 5.52, 23.72], [-3.07, 3.08, 21.91], [-4.47, 5.33, 20.04], [1.83, 5.51, 33.3], [0.6, 7.96, 31.43], [1.83, 5.52, 29.44], [0.6, 7.97, 27.45], [1.82, 5.52, 25.59], [0.6, 7.93, 23.72], [1.95, 5.41, 21.89], [0.79, 7.79, 20.04]], "largest_force_eV_per_A": 0.036}, "run_times": ["structure search with the learned potential PET-MAD and D3 (136 atoms): 186 s on 16 vCPUs (AMD EPYC).", "r²SCAN+rVV10 relaxation of a slab in our DFT code, 3 runs (96 to 136 atoms): 77 to 387 s each on 16 vCPUs (AMD EPYC, Intel Xeon).", "r²SCAN+rVV10 single point of a slab in our DFT code, 3 runs (96 to 136 atoms): 123 to 384 s each on 16 vCPUs (AMD EPYC, Intel Xeon).", "r²SCAN+rVV10 relaxation of a slab in our DFT code (40 atoms): 83 s on 16 vCPUs (AMD EPYC).", "r²SCAN+rVV10 single point of a slab in our DFT code, 2 runs (40 atoms): 289 to 301 s each on 16 vCPUs (AMD EPYC, Intel Xeon).", "r²SCAN+rVV10 relaxation of a slab in our DFT code (40 atoms): 143 s on 16 vCPUs (AMD EPYC)."]}